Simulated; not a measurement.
{"formula": "Mg2ZnS3", "space_group": "Cc", "property": "point defect", "of": {"defect": "Zn vacancy"}, "method": {"name": "r²SCAN supercell at one k-point, searched from several starting structures in PBEsol, corrected for its size, and set against HSE06's band edges", "program": "VASP 6.6.1, with our DFT code for the band edges and the permittivity, and pydefect 0.10.1 for the correction", "known_error": "This sort of defect wasn't checked systematically, but donors' levels deeper than 0.1 eV were 0.4 eV from measured ones on average, and anion vacancies' 0.6 eV, and localised holes were up to 0.8 eV too deep; formation energies were 0.5 eV off for Schottky and Frenkel pairs, nearly all in halides, and a like calculation of neutral oxygen vacancies was 0.8 eV off."}, "notes": ["At a charge of 0 or above, the vacancy's holes can bond the anions around it in many ways. So further starting structures brought those anions together, or moved one towards the empty site. The most promising new structures, if any, were also relaxed in r²SCAN, and count where it finds them clearly lower. A still lower one isn't ruled out.", "The remaining notes are on the crystal's structure and ground state.", "The gap in r²SCAN is typically 20 to 30% too narrow, by our tests."], "caution": "Some of these results are doubtful; see the notes after them.", "structure": {"cell": {"a": 6.821, "b": 11.833, "c": 6.811, "beta": 109.32}, "sites": [["Mg", "4a", 0, 0.0836, 0], ["Mg", "4a", 0.001, 0.2529, 0.5003], ["Zn", "4a", 0.0017, 0.4187, 0.0016], ["S", "4a", 0.3662, 0.4156, 0.1202], ["S", "4a", 0.3795, 0.2439, 0.6211], ["S", "4a", 0.3816, 0.0777, 0.1346]], "relaxed_in": "r²SCAN", "starting_structure": "a calculated one from the Alexandria database"}, "values": {"host_band_gap_eV": 4.1, "stable_charges": [2, -1, -2], "further_charges_may_be_stable": true, "transition_levels": [{"charges": "+2/-1", "above_valence_band_eV": 0.96, "below_conduction_band_eV": 3.13}, {"charges": "-1/-2", "above_valence_band_eV": 2.15, "below_conduction_band_eV": 1.95, "kind": "hole localised at the defect"}], "formation_energy_with_fermi_level_at_valence_band_top_eV": {"+4": 1.66, "+3": 1.27, "+2": 1.08, "0": 3.14, "-1": 3.97, "-2": 6.12}, "formation_energy_with_fermi_level_in_mid_gap_eV": 1.92, "growth_for_these_energies": {"favours_the_defect": "most", "chemical_potentials_from_elements_at_0_K_eV": {"Zn": -1.96}, "in_equilibrium_with": ["the phases into which the crystal would decompose, in its place", "elemental S", "solid ZnS from the Materials Project"]}, "opposite_growth": {"chemical_potentials_from_elements_at_0_K_eV": {"Zn": 0.0}, "in_equilibrium_with": ["the phases into which the crystal would decompose, in its place", "elemental Zn"], "adds_to_formation_energy_eV": 1.96}, "unpaired_electrons": {"+2": 0, "-1": 1, "-2": 0}, "capture_of_a_carrier": {"charge_before": -1, "captures": "electron", "zero_phonon_line_eV": 1.95, "relaxation_energy_eV": 0.58, "mean_phonon_energy_meV": 32, "huang_rhys_factor": 18.0, "classical_barrier_to_nonradiative_capture_eV": 0.8, "emission_peak_if_radiative_eV": 1.36, "emission_width_at_300_K_eV": 0.43}}, "ground_state": {"method": "r²SCAN", "program": "our DFT code", "energy_above_hull_meV_per_atom": 31, "magnetic_order": "none"}, "notes_on_the_results": {"notes": ["Charges from +4 to −2 were calculated, in a supercell of 48 atoms whose images lie 10.4 Å apart. There, at one mean-value k-point, away from Γ, VASP relaxed 52 defect structures with PBEsol, and then, with r²SCAN, the best at each charge that the defect held. A relaxation stops, often at its first step in the second functional, once it is predicted to gain under 4 meV more in the first or 8 meV in the second, and that gain is counted. One that runs out of steps may have up to 50 meV left. The size correction (after Kumagai and Oba) uses a static permittivity of 7.0.", "Aligned by the mean electrostatic potential, HSE06's valence-band top lies 0.46 eV below r²SCAN's, and its conduction-band bottom 0.05 eV above r²SCAN's, whose gap is 3.59 eV with the supercell's settings. Unless it is said below, a deep level stays put while those edges move, so its depth changes by that edge's shift.", "The level (+2/−1) is where those two charges cross, but the charge +1 may be stable between them, since no state was found that holds its electron, but with a calculated band mass of 0.26 free-electron masses that would be bound too tightly for a hydrogen-like model. Whatever that state's energy, the charges +2 and 0 cross 1.03 eV above the valence-band top and 3.07 eV below the conduction-band bottom. At the level (−1/−2) the hole is localised on a single S (one with 2 Mg and 1 Zn neighbours). Its energy is taken from the orbital that it empties, in the distorted cell with that orbital filled, since r²SCAN would spread it out, and moves with the valence-band top from r²SCAN to HSE06.", "At a charge of −2, its 4 nearest S (at first 2.35 Å away) move about 0.05 Å outwards. At a charge of +2, one S atom nearby moves 2.1 Å, into the empty site, and then has 2 S at 2.09 Å. At a charge of −1 the defect has the localised hole. 75% of its orbital is on one S, with 6% on another S nearby. The first S's bond to Zn, of 2.26 Å, lengthens by 0.10 Å, and its 2 bonds to Mg, of 2.37 Å, lengthen by 0.11 Å. The S moves 0.25 Å relative to those neighbours.", "At a charge of 0 it or the atoms near it can rearrange, but the best such structure that was found misses being stable by 0.13 eV where it comes nearest: one S atom nearby moves 1.2 Å, and then has 1 S at 2.12 Å and 2 Mg at 2.57 Å.", "These energies put the crystal 31 meV per atom above its competing phases of other formulas, so it is taken as level with them, which narrows the chemical potentials' range or fixes them.", "At a charge of −1 the defect can capture an electron from the conduction-band bottom, which frees 1.95 eV. The atoms then move, by 2.8 amu^½ Å in mass-weighted distance, and give 0.58 eV to phonons, so the emission peaks at 1.36 eV. Of that relaxation, 0.19 eV is the correction for the cell's size, mostly for the ions' polarisation beyond it. The motion and its forces are only those within the cell. By the forces that set off that motion, the phonons' mean energy is 32 meV, and so the Huang–Rhys factor is 18. That makes the band 0.32 eV wide at half its height in the cold, and 0.43 eV at 300 K. The two states' parabolas cross 0.80 eV up, which is the classical barrier to capture without light. Any error in HSE06's gap passes into these energies. Stiff modes rule the phonons' mean energy, so the Huang–Rhys factor is a lower bound. In our tests in GaN, this method's emission peaks were 0.15 to 0.9 eV too low.", "These further numbers aren't settled. A state at a charge of +1 isn't counted, since this method can't put a further, loosely held hole on the same footing as the trapped first one. If it is counted, then by r²SCAN's own states, at +4, +3, +2, +1, 0, −1 and −2, without the trapped one, the metastable (+2/+1) lies 1.23 eV above the valence-band top.", "With the Fermi level at the valence-band top, Mg on Zn's site and a distant vacancy of Mg together cost 0.5 eV less, so there this vacancy may turn into such a pair.", "With the Fermi level less than 1.04 eV below the conduction-band bottom its energy is below zero, so it would form until it had pushed the Fermi level back.", "The size correction reaches 3.6 eV, so the energy at a charge of +4 and +3 is less sure. Only the nearest neighbours are listed, so longer bonds may be left out. HSE06 often makes so wide a gap too narrow, by a few tenths of an eV or, in the widest, by over 2 eV, so levels may lie further from one edge or both than is given, and one just inside the true gap may be missed. The edges' error also passes into the formation energies of charged states, and of those with a shallow or localised carrier."]}, "run_times": {"this_property": ["Our DFT code, r²SCAN single point (12 atoms, 36 k-points): 10 s on 4 vCPUs (Intel Xeon Platinum 8488C).", "Our DFT code, HSE06 single point with band energies (12 atoms, 3×3×3 k-mesh, bands at 2 k-points): 57 s on 16 vCPUs (AMD EPYC).", "Our DFT code, r²SCAN single point with band energies (12 atoms, 80 k-points, bands at 4 k-points): 16 s on 4 vCPUs (Intel Xeon 6975P-C).", "Our DFT code, r²SCAN DFPT Γ-point phonons, permittivity and Born charges with their ground state (12 atoms, 36 k-points, further k-points of its own for the field's response): 44 s on 16 vCPUs (AMD EPYC).", "pydefect, finite-size charge corrections, 54 runs: 2 to 6 s each on 4 vCPUs, summing to 2.7 min.", "Its runs, timed or not, include those on the perfect crystal, and any on an element, but not those behind its hull of competing phases."]}}